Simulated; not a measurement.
{"formula": "Ta2VMn3", "space_group": "P6_3/mmc", "property": "electric field gradients and quadrupole couplings", "method": {"name": "r²SCAN", "program": "dft", "known_error": "In our tests on 74 crystals, none a known magnet or with a U, 83 quadrupole couplings lay typically 10% from the measured ones, but small ones can be far off, and in four salts with nearly degenerate d orbitals Fe's Mössbauer splittings were mostly 1.6 to 3 times too large."}, "notes": ["The gradients are for atoms at rest. Vzz is the tensor's principal value of largest size. A coupling is the size of eQVzz/h, for the isotope's tabulated quadrupole moment Q (Stone, IAEA, INDC(NDS)-0833, 2021).", "Spin–orbit coupling is left out, which can move the gradients at and beside Ta. In our tests it moved some heavy elements' by next to nothing, and Bi's in Bi₂Se₃ by over half.", "The gradients are those of the magnetic state, whose order, uneven filling of the orbitals or slight distortion can give a site a gradient or an asymmetry that the structure's symmetry forbids. Where it makes a site's atoms differ, the largest is given. An NQR line leaves out the hyperfine field of that order, which would split it.", "The remaining notes are on the crystal's structure and ground state.", "r²SCAN can give a metal moments that are too large, or that the real one lacks, and can choose the wrong order."], "caution": "Some of these results are doubtful; see the notes after them.", "values": {"sites": {"Ta": {"Vzz_1e21_V_per_m2": -2.93, "asymmetry": 0.3, "isotope": "181Ta", "quadrupole_coupling_size_MHz": 225, "highest_NQR_line_MHz": 47.7}, "V": {"Vzz_1e21_V_per_m2": -2.51, "asymmetry": 0.21, "Vzz_axis": "along c", "isotope": "51V", "quadrupole_coupling_size_MHz": 3.16, "highest_NQR_line_MHz": 0.674}, "Mn": {"Vzz_1e21_V_per_m2": 1.62, "asymmetry": 0.25, "isotope": "55Mn", "quadrupole_coupling_size_MHz": 12.9, "highest_NQR_line_MHz": 3.82}}}, "structure": {"cell": {"a": 4.966, "c": 7.996}, "sites": [["Ta", "4f", "1/3", "2/3", 0.0664], ["V", "2a", 0, 0, 0], ["Mn", "6h", 0.8282, 0.6564, 0.25]], "relaxed_in": "r²SCAN", "starting_structure": "a calculated one from the Open Quantum Materials Database"}, "ground_state": {"method": "r²SCAN", "program": "dft", "energy_above_hull_meV_per_atom": 21, "magnetic_order": "antiferromagnetic"}, "notes_on_the_results": {"notes": ["By Löwdin's projections, V's d orbitals hold 3.98 electrons, and dxy + dx²−y² − (dxz + dyz)/2 − dz² is −0.12, with z along the axis of Vzz. These counts move charge from anions to cations, so they compare only between sites with like neighbours, and to about 0.03 electron. A positive imbalance makes Vzz more positive, but uneven p orbitals, which aren't counted, often outweigh it.", "At Ta and Mn, a coarser mesh of k-points may change the gradient by up to a quarter, or by 0.04 × 10²¹ V/m² where it is small.", "The remaining notes are on the crystal's structure and ground state.", "In its magnetic order, a distortion strains the crystal by up to 1.1% and shifts atoms by up to 0.04 Å, which is averaged out in the structure that is given."]}, "run_times": {"this_property": ["r²SCAN single point with electric field gradients, 2 runs (24 atoms, spin-polarised): 71 s (240 k-points) and 2.5 min (540 k-points) on 16 vCPUs.", "r²SCAN single point (24 atoms, 240 k-points, spin-polarised): 52 s on 16 vCPUs (AMD EPYC).", "Together these used 73 vCPU-minutes."]}}